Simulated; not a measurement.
{"series": "Crystals in P6_3/mmc with 2 Ca, 2 Cu and 2 X in the primitive cell: Hall coefficients", "what_changes": "the element X, and at times its site or the structure's type", "about": "These values are gathered from the members' own records, and the series may have further members that aren't given here. A pair of members is compared in the methods that have both. The methods disagree on it if two put it in opposite orders, each by more than any stated margin, and it's otherwise too close to tell if one is within that margin. Signs are counted likewise. A percentage is null where the mean size is within the margin. Agreement between methods doesn't show that they're right.", "quantities": [{"quantity": "the mean weak-field Hall coefficient at 295 K, for equal mean free paths, in 1e-10 m³/C", "methods_and_checks": ["Plane-wave PAW DFT, on perfect crystals at zero pressure, some of which may really be disordered, or stable only at another pressure or temperature. The main method is r²SCAN. Every method takes the main one's 0 K lattice. The transport is semiclassical, and the scattering isn't calculated: all states are assumed to have equal paths. The mean is a third of the Hall tensor's trace, and is negative for electrons. Our Hall coefficients missed their lab check, which was fixed beforehand for equal paths. In 15 nonmagnetic compounds at room temperature, two of them silicides and none an aluminide, the main method's differed from the measured ones by a median 59%, with one sign wrong, and 5 of 14 elements' signs were wrong too. For equal times the compounds' differed by 57%, with no sign wrong. With the phonons' own scattering they differed by 39%, with no sign wrong, in the 14 that gave a value. Most of the measurements are of films or were read off figures, and three doubtful ones were left out. Other studies of three of our worst misses, which we looked for only afterwards, differ from those used by up to tenfold and lie nearer to ours, so these figures may overstate our errors up to twofold."], "members": [{"member": "CaCuP (P6_3/mmc)", "note": "In r²SCAN its Fermi surface is small, so a slight shift of its bands or slight doping could change these values greatly. It has a gap, or nearly one, in LAK and HSE06, so it may be no metal. A hybrid's coarse mesh can open a false gap. For a field along at least one axis, the Hall coefficient's sign depends on the scattering. In r²SCAN its bands' parts of the mean Hall coefficient for equal paths nearly cancel, so unequal scattering could change even its sign. In r²SCAN its ρλ differs 2.2-fold between directions, so a polycrystal's Hall coefficient can lie far from this mean. There's no value in LAK and HSE06.", "r²SCAN": 116.0, "PBEsol": -42.5}, {"member": "CaCuBi (P6_3/mmc)", "note": "Dispersion may matter to its structure, and was left out, so any weakly bound layers or chains may lie too far apart. In r²SCAN, PBEsol, LAK and r²SCAN with spin–orbit coupling its Fermi surface is small, so a slight shift of its bands or slight doping could change these values greatly. It has a gap, or nearly one, in HSE06, so it may be no metal. A hybrid's coarse mesh can open a false gap. The mean Hall coefficient's sign depends on the scattering: r²SCAN's for equal paths is the opposite of that for equal times, and so may be wrong. In r²SCAN its bands' parts of the mean Hall coefficient for equal paths nearly cancel, so unequal scattering could change even its sign. In r²SCAN its ρλ differs 3.7-fold between directions, so a polycrystal's Hall coefficient can lie far from this mean. There's no value in HSE06.", "r²SCAN": -34.4, "PBEsol": -71.8, "LAK": 7.27, "r²SCAN with spin–orbit coupling": -179.0}], "agreement": {"margin": 0.05, "all methods": {"on_each_member's_sign": {"agree": 0, "disagree": 2}, "on_each_pair's_order": {"agree": 1, "disagree": 0}}, "PBEsol against r²SCAN": {"on_each_member's_sign": {"agree": 1, "disagree": 1}, "on_each_pair's_order": {"agree": 1, "disagree": 0}, "mean_difference": -98.0, "mean_absolute_difference_as_percent_of_the_mean_size": 130.3, "mean_absolute_difference_in_changes_between_members_as_percent_of_their_mean_size": 80.5}}}, {"quantity": "the mean weak-field Hall coefficient at 295 K, for equal relaxation times, in 1e-10 m³/C", "methods_and_checks": ["Plane-wave PAW DFT, on perfect crystals at zero pressure, some of which may really be disordered, or stable only at another pressure or temperature. The main method is r²SCAN. Every method takes the main one's 0 K lattice. The transport is semiclassical, and the scattering isn't calculated: all states are assumed to have equal times. The mean is a third of the Hall tensor's trace, and is negative for electrons. Our Hall coefficients missed their lab check, which was fixed beforehand for equal paths. In 15 nonmagnetic compounds at room temperature, two of them silicides and none an aluminide, the main method's differed from the measured ones by a median 59%, with one sign wrong, and 5 of 14 elements' signs were wrong too. For equal times the compounds' differed by 57%, with no sign wrong. With the phonons' own scattering they differed by 39%, with no sign wrong, in the 14 that gave a value. Most of the measurements are of films or were read off figures, and three doubtful ones were left out. Other studies of three of our worst misses, which we looked for only afterwards, differ from those used by up to tenfold and lie nearer to ours, so these figures may overstate our errors up to twofold."], "members": [{"member": "CaCuP (P6_3/mmc)", "note": "In r²SCAN its Fermi surface is small, so a slight shift of its bands or slight doping could change these values greatly. It has a gap, or nearly one, in LAK and HSE06, so it may be no metal. A hybrid's coarse mesh can open a false gap. For a field along at least one axis, the Hall coefficient's sign depends on the scattering. In r²SCAN its bands' parts of the mean Hall coefficient for equal paths nearly cancel, so unequal scattering could change even its sign. In r²SCAN its ρλ differs 2.2-fold between directions, so a polycrystal's Hall coefficient can lie far from this mean. There's no value in LAK and HSE06.", "r²SCAN": 929.0, "PBEsol": 140.0}, {"member": "CaCuBi (P6_3/mmc)", "note": "Dispersion may matter to its structure, and was left out, so any weakly bound layers or chains may lie too far apart. In r²SCAN, PBEsol, LAK and r²SCAN with spin–orbit coupling its Fermi surface is small, so a slight shift of its bands or slight doping could change these values greatly. It has a gap, or nearly one, in HSE06, so it may be no metal. A hybrid's coarse mesh can open a false gap. The mean Hall coefficient's sign depends on the scattering: r²SCAN's for equal paths is the opposite of that for equal times, and so may be wrong. In r²SCAN its bands' parts of the mean Hall coefficient for equal paths nearly cancel, so unequal scattering could change even its sign. In r²SCAN its ρλ differs 3.7-fold between directions, so a polycrystal's Hall coefficient can lie far from this mean. There's no value in HSE06.", "r²SCAN": 1440.0, "PBEsol": 198.0, "LAK": 1630.0, "r²SCAN with spin–orbit coupling": 219.0}], "agreement": {"margin": 0.05, "all methods": {"on_each_member's_sign": {"agree": 2, "disagree": 0}, "on_each_pair's_order": {"agree": 1, "disagree": 0}}, "PBEsol against r²SCAN": {"on_each_member's_sign": {"agree": 2, "disagree": 0}, "on_each_pair's_order": {"agree": 1, "disagree": 0}, "mean_difference": -1020.0, "mean_absolute_difference_as_percent_of_the_mean_size": 85.7, "mean_absolute_difference_in_changes_between_members_as_percent_of_their_mean_size": 88.6}}}, {"quantity": "the transverse magnetoresistance at 295 K, in 10 T and for a path of 10 nm, in %", "methods_and_checks": ["Plane-wave PAW DFT, on perfect crystals at zero pressure, some of which may really be disordered, or stable only at another pressure or temperature. The main method is r²SCAN. Every method takes the main one's 0 K lattice. The transport is semiclassical, and the scattering isn't calculated: all states are assumed to have equal paths. It's a mean over three axes at right angles, and has no lab check."], "members": [{"member": "CaCuP (P6_3/mmc)", "note": "In r²SCAN its Fermi surface is small, so a slight shift of its bands or slight doping could change these values greatly. It has a gap, or nearly one, in LAK and HSE06, so it may be no metal. A hybrid's coarse mesh can open a false gap. There's no value in LAK and HSE06.", "r²SCAN": 4.2, "PBEsol": 2.1}, {"member": "CaCuBi (P6_3/mmc)", "note": "Dispersion may matter to its structure, and was left out, so any weakly bound layers or chains may lie too far apart. In r²SCAN, PBEsol, LAK and r²SCAN with spin–orbit coupling its Fermi surface is small, so a slight shift of its bands or slight doping could change these values greatly. It has a gap, or nearly one, in HSE06, so it may be no metal. A hybrid's coarse mesh can open a false gap. There's no value in HSE06.", "r²SCAN": 6.9, "PBEsol": 3.7, "LAK": 7.1, "r²SCAN with spin–orbit coupling": 3.4}], "agreement": {"margin": 0.01, "all methods": {"on_each_member's_sign": {"agree": 2, "disagree": 0}, "on_each_pair's_order": {"agree": 1, "disagree": 0}}, "PBEsol against r²SCAN": {"on_each_member's_sign": {"agree": 2, "disagree": 0}, "on_each_pair's_order": {"agree": 1, "disagree": 0}, "mean_difference": -2.65, "mean_absolute_difference_as_percent_of_the_mean_size": 47.7, "mean_absolute_difference_in_changes_between_members_as_percent_of_their_mean_size": 40.7}}}]}